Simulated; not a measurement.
{"step": "cyclo[CH(SiCl)CHCHCHCH]* → (Cp)* + SiCl*", "abbreviations": {"Cp": "cyclopentadienyl, C5H5"}, "face": "CsCl-type RuSi(110)", "about": "Part of a network of reactions for the thermal atomic layer deposition of RuSi on itself. The slab was cut from the crystal at rev-vdW-DF2's lattice (a = 2.931 Å), and is 6.3 Å thick, with its lowest 50% of atoms held and Ru and Si outermost. In rev-vdW-DF2 it had the lowest surface energy of 8 endings of 5 low-index faces that aren't polar, each in its smallest cell, at chemical potentials midway between those of the film's equilibria with its two neighbouring solids. In rev-vdW-DF2's tests of this slab with Cl, CO and an adatom, a finer k-mesh than the energies' moved an energy of adsorption by up to 0.03 eV (1.5%), a wider cell (where the site was the same) by 0.02 eV (1.1%), and more held layers by 0.04 eV (2.2%), where the percentages are of those energies' mean size. The film is taken to be this form of the crystal, though it may grow in another, or be amorphous.", "method": "Plane-wave PAW DFT in our DFT code. rev-vdW-DF2 made the structures and vibrations, from starts that learned potentials proposed, and r²SCAN+rVV10, optB88-vdW and RPBE are single points on those structures. optB88-vdW is close kin to rev-vdW-DF2, so their agreement shows little, and RPBE has no dispersion, so it binds large fragments too weakly. A star marks what is adsorbed. Each fragment is alone in its cell on a clean face, where a film that grows is crowded and rough. Energies are electronic, with no zero-point energy unless they say so. The slab is Ru32Si32, with its lowest 32 atoms held, in a cell of 0.97 nm² by 22.5 Å, with a dipole correction. Its k-mesh is 2×2 shifted for structures and 3×3 for energies, which are extrapolated from a Gaussian smearing of 0.2 eV. Each energy had a search for lower electronic states. rev-vdW-DF2's also tested for a magnet, and the other methods have spin only where it found one. Wavenumbers are with the slab held still, so by the reduced mass the stretch of a bond to one of its atoms is too low, by up to about half where that atom is much the lighter. Reactants and products are each at their lowest found, and apart, from runs that aren't among those timed here. Atoms count as bonded within 1.22 times the sum of their covalent radii plus 0.1 Å, and hollows of different stacking aren't told apart.", "search": "The learned potential PET-MAD began 18 scans and 40 guesses with the bonds half made, and refined the lowest, which it also tried at 24 other places. Another learned potential climbed from 32 copies of the lowest tops. DFT tried 3 of the lowest paths, and a lower one may exist. Moves between sites and conformers are taken to be faster than the step. One calculator jumped between all these structures, which is the likely cause of any warning on its trajectory's energy.", "known_errors": ["Against 15 barriers of small molecules on Ru, Rh, Ir and NiAl, derived from measurements (three are those of functionals that match molecular beams, one of them RPBE), the mean absolute error was 0.41 eV (46% of the mean size) in rev-vdW-DF2, 0.50 (55%) in r²SCAN+rVV10, 0.35 (39%) in optB88-vdW and 0.16 (18%) in RPBE. On average rev-vdW-DF2 put the 7 from the gas 0.56 eV (77%) too low, the 5 splittings on the surface 0.29 eV (31%) too low and the 3 recombinations 0.28 eV (22%) too high. In rev-vdW-DF2, 29 differences between them of over 0.2 eV (0.87 on average) were 58% off, and 86% had the right sign. So rev-vdW-DF2 missed our pass mark (0.2 eV and 25%, with differences under 50% off and 85% right in sign). RPBE met it. Trends between faces are barely tested. No measured case had a halogen, a precursor or a large ligand, or was on Mo or a silicide.", "A random 162 steps were searched again on PET-MAD alone, about three times as hard and from another seed. In rev-vdW-DF2 its top was over 0.1 eV lower (about 14% of a typical barrier) in 24, and that much higher in 11. Only 10 of the lower ones were converged saddles that lead to the products, and those were at most 0.5 eV lower.", "As a test of the program alone, VASP made r²SCAN+rVV10 single points on the same structures for 1099 steps of smaller fragments without spin. Its barriers differed from our DFT code's by a mean 0.004 eV (0.6% of their mean size), and by at most 0.03."], "outcome": "The top is a saddle that was converged on DFT's forces, with a negative curvature along its mode. DFT relaxations from its two sides gave the structures before and after it. Those could stop at 0.05 eV/Å, so either may be a shelf and no true minimum.", "top_above_the_reactants_eV": {"rev-vdW-DF2": 0.74, "r²SCAN+rVV10": 0.75, "optB88-vdW": 0.78, "RPBE": 0.73, "range": "0.05 eV, 7% of their mean size (0.04 eV without RPBE)"}, "reaction_energy_eV": {"rev-vdW-DF2": 0.47, "r²SCAN+rVV10": 0.48, "optB88-vdW": 0.47, "RPBE": 0.39, "range": "0.09 eV, 20% of their mean size (0.01 eV without RPBE)", "signs": "agree"}, "rates": {"about": "By transition-state theory, at kT/h over the highest in free energy of the top and the two sides, with no tunnelling, diffusion or count of equivalent paths. Where two fragments meet, a constant is per site, and is to be multiplied by both coverages. The adsorbate's atoms vibrate harmonically on a rigid slab, with imaginary modes and those under 50 cm⁻¹ raised to that, which understates the entropy of what is loosely bound.", "°C": [200, 300, 400], "forward": {"rev-vdW-DF2_zero_point_change_to_the_top_eV": -0.02, "rev-vdW-DF2_prefactor_over_the_top_at_300_°C_per_s": "6.6e+12", "log10_rate_constant_per_s": {"rev-vdW-DF2": [5.1, 6.5, 7.5], "r²SCAN+rVV10": [5.0, 6.4, 7.4], "optB88-vdW": [4.7, 6.2, 7.2], "RPBE": [5.2, 6.6, 7.5], "range": [0.5, 0.4, 0.3], "range_without_RPBE": [0.4, 0.3, 0.3]}}, "backward": {"rev-vdW-DF2_zero_point_change_to_the_top_eV": -0.01, "rev-vdW-DF2_prefactor_over_the_top_at_300_°C_per_s": "2.0e+12", "log10_rate_constant_per_s": {"rev-vdW-DF2": [9.5, 10.0, 10.4], "r²SCAN+rVV10": [9.6, 10.1, 10.4], "optB88-vdW": [9.1, 9.7, 10.1], "RPBE": [8.7, 9.4, 9.8], "range": [0.9, 0.7, 0.6], "range_without_RPBE": [0.5, 0.4, 0.3]}}}, "in_rev-vdW-DF2": {"apart": {"cyclo[CH(SiCl)CHCHCHCH]*": "Si to 2 Ru and 1 Si; C to 1 Ru (×4)", "(Cp)*": "C to 1 Ru (×4); C to 1 Si", "SiCl*": "Si to 2 Ru and 2 Si"}, "along_the_path": {"before": {"eV_against_the_top_on_the_structures_mesh": -0.77, "parting_Si2–C3_Å": 1.97, "bonded": "Si to 2 Ru and 1 Si; C to 1 Ru (×4)"}, "top": {"eV_against_the_top_on_the_structures_mesh": 0.0, "parting_Si2–C3_Å": 2.56, "bonded": "Si to 2 Ru and 2 Si; C to 1 Si; C to 1 Ru (×4)"}, "after": {"eV_against_the_top_on_the_structures_mesh": -0.08, "parting_Si2–C3_Å": 3.11, "bonded": "Si to 2 Ru and 2 Si; C to 1 Si; C to 1 Ru (×4)"}}, "at_the_top": {"bonds_to_the_slab_Å": {"Si2–Ru(s)": [2.32, 2.32], "Si2–Si(s)": [2.53, 2.81], "C3–Si(s)": [2.08], "C5–Ru(s)": [2.31], "C7–Ru(s)": [2.32], "C9–Ru(s)": [2.32], "C11–Ru(s)": [2.31]}, "own_bonds_Å": {"Cl1–Si2": 2.09, "C3–C5": 1.5, "C5–C7": 1.42, "C7–C9": 1.48, "C3–C11": 1.5, "C9–C11": 1.42}, "bader_charge_e": -0.27, "bader_charges_e": {"Cl1": -0.73, "Si2": 1.15, "C3": -0.51, "C5": -0.12, "C7": -0.12, "C9": -0.12, "C11": -0.12}, "work_function_eV": {"clean": 5.14, "with_it": 4.47}, "d_band_centre_of_the_bonded_atoms_when_clean_eV": -1.33, "largest_move_of_a_slab_atom_Å": 0.25, "wavenumbers_cm-1": "49i 57 85 135 160 185 214 237 265 329 333 534 564 566 752 756 785 785 864 901 903 948 959 1010 1036 1048 1174 1228 1305 1339 1385 2969 3094 3100 3108 3113", "structure_Å": "Cl1 0.00 0.00 3.72; Si2 0.49 -0.35 1.72; C3 2.53 -1.79 2.28; H4 2.03 -1.44 3.20; C5 2.59 -3.29 2.19; H6 1.78 -3.91 2.57; C7 3.94 -3.69 2.14; H8 4.31 -4.67 2.46; C9 4.80 -2.48 2.14; H10 5.84 -2.50 2.46; C11 3.96 -1.34 2.19; H12 4.28 -0.37 2.57; Si(s) -1.30 0.92 -0.04; Si(s) 2.17 -1.53 0.25; Ru(s) 1.29 0.87 -0.09; Ru(s) -0.39 -1.51 -0.09; Ru(s) 3.03 -3.91 0.01; Ru(s) 4.70 -1.55 0.01"}}, "run_times": ["a search for a fragment's poses with the learned potential PET-MAD (76 atoms): 453 s on 16 vCPUs (AMD EPYC).", "a search for a step's saddles with the learned potential PET-MAD (76 atoms): 493 s on 16 vCPUs (Intel Xeon).", "rev-vdW-DF2 search for a saddle and its ends in our DFT code, with the learned potential PET-MAD choosing the steps, 2 runs (76 atoms): 202 to 256 s each on 16 vCPUs (AMD EPYC).", "rev-vdW-DF2 relaxation of a slab in our DFT code (64 atoms): 22 s on 16 vCPUs (AMD EPYC).", "rev-vdW-DF2 single point on a slab in our DFT code, with a search for lower electronic states, 3 runs (64 to 76 atoms): 13 to 159 s each on 16 vCPUs (AMD EPYC).", "r²SCAN+rVV10 single point on a slab in our DFT code, with a search for lower electronic states, 2 runs (64 to 76 atoms): 57 to 127 s each on 16 vCPUs (AMD EPYC, Intel Xeon).", "optB88-vdW single point on a slab in our DFT code, with a search for lower electronic states, 2 runs (64 to 76 atoms): 25 to 33 s each on 16 vCPUs (AMD EPYC).", "RPBE single point on a slab in our DFT code, with a search for lower electronic states, 2 runs (64 to 76 atoms): 15 to 36 s each on 16 vCPUs (AMD EPYC).", "searches for saddles and their ends with a learned potential, and not DFT (76 atoms): 22 s on one shared H100.", "rev-vdW-DF2 force constants of an adsorbate by finite differences in our DFT code, 2 runs (76 atoms): 285 to 322 s each on 16 vCPUs (AMD EPYC)."]}